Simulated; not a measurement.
{"material": "amorphous Al₀.₇Zr₀.₃O₁N₀.₄₃ on GaN", "family": "amorphous insulators on GaN and silicon carbide", "design": {"channel": "GaN", "host": "Al", "guest": "Zr", "share": 0.3, "nitrogen": 0.3}, "what": "one cell of amorphous Al₀.₇Zr₀.₃O₁N₀.₄₃", "formula": "Al35Zr15N21O51", "method": "Quenched from the melt with the learned potential PET-MAD, which also gave the vibrations, and relaxed with its cell in r²SCAN (our DFT code). The gap with vibrations is from one snapshot, so its difference from the gap at rest is noisy. A gap is at Γ. It passes over one filled level for every 20 anions, and up to as many empty ones that are spread over fewer than ten atoms. The optical permittivity is from r²SCAN in VASP.", "check_against_measurements": {"summary": "Barriers for holes were compared with 18 photoemission values from three groups, mostly of simple oxides on GaN. A change of insulator within one group's values was 0.63 eV off, against 1.03 eV for predicting no change, but among the metal oxides alone it was hardly better than predicting no change. Barriers for electrons failed the same check (1.6 eV off, no better than no change), and oxynitrides, the interface's own dipole and the other properties are unchecked.", "properties": {"barrier for holes": {"bar": "missed, with an error in a change of 0.63 eV, where 0.5 was allowed and predicting no change gives 1.03", "least_change_taken_as_resolved": "0.65 eV"}}, "failed": {"barrier for electrons": "an error in a change of 1.63 eV, against a bar of 0.50 and 1.60 for predicting no change"}}, "known_limit": "Against 12 measured cases on GaN and SiC, ten of this method's conduction edges were within about 0.8 eV, as often high as low. MgO's was about 3 eV too low, and that of an oxide of Al and Ti 1.5 eV too high. So a change in the barrier for electrons between insulators was no better than predicting none.", "caveats": ["By our own rule, a cell is partly crystallised if its cations' strongest Bragg peak is over half a perfect crystal's. Glassy ones have 0.15 to 0.4 of it, and some lie between.", "The hybrid's gaps of these glasses can miss those of real films by about 2 eV either way. Silica's is 9.9 eV against a measured 8.9 (Afanas'ev and Stesmans, 2000), and MgO's barriers on GaN are 2.3 eV for holes and 0.1 for electrons, against a measured 1.2 and 2.8 (Supardan and colleagues, 2019)."], "quench_ps": 14.4, "partly_crystallised": false, "density_g_cm3": 3.916, "optical_permittivity_zz": 3.985, "gap_ev": {"r2scan": 3.373, "hse06": 4.236, "dielectric_dependent_pbe0": 4.992, "dielectric_dependent_pbe0_with_vibrations": 4.705}, "cations": {"Al": {"anions_around": 4.343, "median_bond_angstrom": 1.841}, "Zr": {"anions_around": 6.333, "median_bond_angstrom": 2.158}}, "largest_force_left_ev_angstrom": 0.028, "structure_from_learned_potential": {"lattice_angstrom": [[11.323, 0.0, 0.0], [0.0, 11.323, 0.0], [0.0, 0.0, 11.323]], "sites_fractional": [["Zr", 0.7578, 0.6373, 0.4651], ["O", 0.4765, 0.0984, 0.6461], ["N", 0.8111, 0.2436, 0.8011], ["O", 0.4792, 0.0347, 0.8817], ["N", 0.2521, 0.8812, 0.2857], ["O", 0.0751, 0.3867, 0.3635], ["O", 0.9349, 0.5501, 0.7487], ["Zr", 0.2527, 0.776, 0.6242], ["N", 0.7688, 0.8176, 0.7867], ["O", 0.8774, 0.9107, 0.5586], ["O", 0.5181, 0.2319, 0.4622], ["N", 0.7747, 0.625, 0.9392], ["N", 0.4873, 0.027, 0.202], ["N", 0.4088, 0.5714, 0.7537], ["Al", 0.6094, 0.1345, 0.561], ["O", 0.0039, 0.3374, 0.7259], ["Al", 0.8016, 0.1878, 0.4484], ["Al", 0.6356, 0.0614, 0.2726], ["Zr", 0.8941, 0.7919, 0.9519], ["Zr", 0.7973, 0.8133, 0.2279], ["O", 0.7473, 0.8117, 0.4068], ["Al", 0.5568, 0.4203, 0.1115], ["Zr", 0.3294, 0.1894, 0.2221], ["Al", 0.8952, 0.907, 0.716], ["Al", 0.7721, 0.2928, 0.1789], ["Zr", 0.757, 0.6433, 0.7548], ["Al", 0.6952, 0.3236, 0.8885], ["O", 0.2274, 0.4459, 0.5413], ["N", 0.8703, 0.982, 0.9273], ["Al", 0.0376, 0.4681, 0.8421], ["Al", 0.1993, 0.4333, 0.283], ["Al", 0.2863, 0.7156, 0.2945], ["O", 0.7195, 0.8388, 0.0234], ["O", 0.4038, 0.3167, 0.6791], ["Zr", 0.8724, 0.5112, 0.044], ["Zr", 0.5211, 0.1453, 0.0451], ["Al", 0.9662, 0.2474, 0.8529], ["N", 0.9873, 0.0509, 0.7315], ["O", 0.6717, 0.691, 0.1809], ["O", 0.3656, 0.8508, 0.0298], ["Al", 0.0907, 0.3672, 0.5271], ["N", 0.9241, 0.7335, 0.1282], ["Al", 0.6522, 0.693, 0.0197], ["N", 0.5708, 0.4612, 0.2658], ["Zr", 0.8335, 0.3818, 0.663], ["O", 0.3053, 0.9389, 0.5501], ["Al", 0.412, 0.6925, 0.0304], ["N", 0.0702, 0.1633, 0.9502], ["O", 0.8593, 0.5714, 0.3478], ["N", 0.3922, 0.8429, 0.7454], ["Al", 0.1619, 0.5774, 0.0556], ["Al", 0.7189, 0.9292, 0.5194], ["O", 0.9186, 0.1684, 0.5491], ["Al", 0.2646, 0.5626, 0.8187], ["Al", 0.4511, 0.1814, 0.7815], ["N", 0.3535, 0.7018, 0.4982], ["O", 0.1583, 0.4416, 0.1334], ["O", 0.4236, 0.7273, 0.2076], ["O", 0.5784, 0.6589, 0.3989], ["Al", 0.2423, 0.9849, 0.415], ["O", 0.0802, 0.7711, 0.5518], ["O", 0.0374, 0.5916, 0.9628], ["Al", 0.243, 0.3116, 0.734], ["Al", 0.813, 0.0563, 0.0639], ["O", 0.2862, 0.6211, 0.9683], ["O", 0.9407, 0.4188, 0.5219], ["O", 0.5543, 0.8823, 0.5381], ["O", 0.4564, 0.4541, 0.5026], ["Al", 0.0112, 0.6805, 0.6771], ["Al", 0.3295, 0.5433, 0.4787], ["O", 0.971, 0.8667, 0.3183], ["O", 0.6866, 0.4473, 0.7737], ["O", 0.1663, 0.6505, 0.7242], ["O", 0.7627, 0.9873, 0.2003], ["O", 0.5307, 0.7335, 0.9211], ["Zr", 0.6192, 0.3749, 0.4064], ["O", 0.1798, 0.6853, 0.1704], ["O", 0.8637, 0.6777, 0.6002], ["Al", 0.441, 0.9479, 0.6264], ["O", 0.1616, 0.2, 0.1943], ["Al", 0.0399, 0.0066, 0.8917], ["O", 0.9933, 0.8005, 0.7809], ["O", 0.5167, 0.5745, 0.0698], ["Zr", 0.5265, 0.4707, 0.6738], ["O", 0.3157, 0.3389, 0.3288], ["O", 0.3024, 0.1972, 0.8249], ["O", 0.5522, 0.2588, 0.8706], ["Zr", 0.0357, 0.2809, 0.0976], ["N", 0.7063, 0.3819, 0.0449], ["Al", 0.3579, 0.9253, 0.8879], ["O", 0.8805, 0.1845, 0.1235], ["N", 0.1914, 0.426, 0.8301], ["Al", 0.8357, 0.127, 0.6908], ["N", 0.9564, 0.3794, 0.9552], ["Al", 0.5157, 0.729, 0.5196], ["O", 0.6975, 0.4774, 0.5405], ["O", 0.2708, 0.5639, 0.334], ["N", 0.1751, 0.2338, 0.5915], ["O", 0.4497, 0.3003, 0.1094], ["N", 0.7079, 0.0254, 0.6762], ["O", 0.7164, 0.2533, 0.5787], ["O", 0.058, 0.8967, 0.0151], ["O", 0.6814, 0.0921, 0.9903], ["Al", 0.3872, 0.9005, 0.1814], ["Al", 0.5499, 0.62, 0.2475], ["Al", 0.0003, 0.881, 0.4695], ["Al", 0.9155, 0.4226, 0.3535], ["O", 0.3293, 0.1118, 0.0528], ["Al", 0.4883, 0.7111, 0.7707], ["O", 0.3111, 0.1215, 0.3912], ["N", 0.5968, 0.664, 0.652], ["Zr", 0.0748, 0.8303, 0.1732], ["O", 0.2132, 0.9852, 0.8724], ["O", 0.914, 0.4032, 0.1879], ["Zr", 0.344, 0.275, 0.4989], ["Zr", 0.6853, 0.9604, 0.8586], ["Al", 0.063, 0.1119, 0.5953], ["O", 0.0966, 0.0063, 0.4779], ["N", 0.6917, 0.0653, 0.4292], ["Al", 0.227, 0.1282, 0.9382], ["N", 0.7901, 0.3102, 0.3477], ["O", 0.6438, 0.1974, 0.1962]]}, "structure_after_r2scan": {"lattice_angstrom": [[11.209, -0.02, -0.16], [-0.02, 11.551, 0.002], [-0.16, 0.002, 11.213]], "sites_fractional": [["Zr", 0.7603, 0.6376, 0.4559], ["O", 0.4705, 0.0991, 0.64], ["N", 0.8095, 0.2418, 0.801], ["O", 0.474, 0.0366, 0.876], ["N", 0.2549, 0.8797, 0.2879], ["O", 0.077, 0.3857, 0.3612], ["O", 0.9354, 0.5495, 0.7443], ["Zr", 0.2542, 0.773, 0.6224], ["N", 0.7645, 0.819, 0.7856], ["O", 0.8733, 0.9105, 0.5565], ["O", 0.5157, 0.2327, 0.4569], ["N", 0.7755, 0.6249, 0.9365], ["N", 0.4862, 0.0277, 0.2029], ["N", 0.4083, 0.5742, 0.7547], ["Al", 0.6068, 0.1354, 0.5583], ["O", 0.0026, 0.3377, 0.7305], ["Al", 0.7989, 0.1888, 0.4481], ["Al", 0.6377, 0.0602, 0.2696], ["Zr", 0.8956, 0.7947, 0.9529], ["Zr", 0.797, 0.8152, 0.2219], ["O", 0.7428, 0.812, 0.4005], ["Al", 0.5552, 0.4208, 0.1105], ["Zr", 0.3348, 0.1888, 0.2247], ["Al", 0.8953, 0.9025, 0.714], ["Al", 0.7711, 0.2928, 0.1771], ["Zr", 0.7599, 0.6468, 0.751], ["Al", 0.695, 0.3228, 0.8881], ["O", 0.2303, 0.4436, 0.5414], ["N", 0.8688, 0.9819, 0.9282], ["Al", 0.0377, 0.4686, 0.843], ["Al", 0.2027, 0.4319, 0.283], ["Al", 0.2919, 0.7146, 0.3018], ["O", 0.7247, 0.8335, 0.0311], ["O", 0.4051, 0.3171, 0.6809], ["Zr", 0.8745, 0.5152, 0.0459], ["Zr", 0.5202, 0.147, 0.0437], ["Al", 0.9639, 0.2544, 0.8586], ["N", 0.9876, 0.0431, 0.7308], ["O", 0.6769, 0.6835, 0.1825], ["O", 0.3653, 0.8526, 0.0294], ["Al", 0.0929, 0.3659, 0.525], ["N", 0.9277, 0.7312, 0.1282], ["Al", 0.6558, 0.6914, 0.0207], ["N", 0.5766, 0.4606, 0.2669], ["Zr", 0.833, 0.3784, 0.6614], ["O", 0.3034, 0.9339, 0.5491], ["Al", 0.4108, 0.6959, 0.0351], ["N", 0.0686, 0.1666, 0.9513], ["O", 0.8662, 0.5687, 0.3473], ["N", 0.3945, 0.8427, 0.746], ["Al", 0.1637, 0.579, 0.0585], ["Al", 0.7153, 0.9291, 0.5136], ["O", 0.9155, 0.1681, 0.5537], ["Al", 0.2653, 0.5633, 0.8204], ["Al", 0.4482, 0.1801, 0.7788], ["N", 0.3519, 0.7002, 0.4924], ["O", 0.1592, 0.4435, 0.1328], ["O", 0.4254, 0.7285, 0.2083], ["O", 0.5766, 0.6565, 0.3988], ["Al", 0.2394, 0.9859, 0.4144], ["O", 0.0792, 0.7756, 0.5524], ["O", 0.0369, 0.5905, 0.9635], ["Al", 0.2411, 0.3151, 0.7354], ["Al", 0.8137, 0.0581, 0.0647], ["O", 0.2847, 0.6245, 0.9696], ["O", 0.9428, 0.4143, 0.5215], ["O", 0.5536, 0.8792, 0.5382], ["O", 0.4594, 0.4553, 0.505], ["Al", 0.0116, 0.6803, 0.6763], ["Al", 0.331, 0.5414, 0.4793], ["O", 0.9709, 0.8665, 0.3168], ["O", 0.6878, 0.4429, 0.7736], ["O", 0.1673, 0.6511, 0.7225], ["O", 0.7667, 0.9887, 0.2006], ["O", 0.5294, 0.7327, 0.9275], ["Zr", 0.6196, 0.3766, 0.4106], ["O", 0.1822, 0.6854, 0.1736], ["O", 0.8639, 0.6819, 0.5961], ["Al", 0.4419, 0.9474, 0.6261], ["O", 0.1646, 0.2029, 0.194], ["Al", 0.0377, 0.0103, 0.8945], ["O", 0.9903, 0.7949, 0.7819], ["O", 0.5119, 0.5732, 0.075], ["Zr", 0.5254, 0.4735, 0.6779], ["O", 0.3181, 0.337, 0.3301], ["O", 0.3001, 0.1999, 0.8241], ["O", 0.552, 0.2542, 0.8718], ["Zr", 0.0355, 0.2841, 0.101], ["N", 0.7043, 0.3824, 0.0443], ["Al", 0.3554, 0.9271, 0.8872], ["O", 0.8799, 0.1869, 0.1218], ["N", 0.1933, 0.4289, 0.8311], ["Al", 0.8379, 0.1233, 0.6953], ["N", 0.9557, 0.3834, 0.9574], ["Al", 0.5167, 0.728, 0.5189], ["O", 0.7043, 0.4824, 0.5412], ["O", 0.2757, 0.5605, 0.3315], ["N", 0.1732, 0.2346, 0.5927], ["O", 0.4507, 0.2996, 0.1105], ["N", 0.7037, 0.0294, 0.6751], ["O", 0.7121, 0.256, 0.574], ["O", 0.0593, 0.8978, 0.0171], ["O", 0.6777, 0.0841, 0.9897], ["Al", 0.3868, 0.9014, 0.1826], ["Al", 0.5506, 0.6163, 0.2447], ["Al", 0.9977, 0.8843, 0.4697], ["Al", 0.9156, 0.4209, 0.3536], ["O", 0.33, 0.114, 0.054], ["Al", 0.4886, 0.7111, 0.7748], ["O", 0.3077, 0.1207, 0.3936], ["N", 0.5937, 0.6616, 0.6551], ["Zr", 0.0783, 0.8281, 0.1758], ["O", 0.2111, 0.9901, 0.8734], ["O", 0.9123, 0.4017, 0.188], ["Zr", 0.3434, 0.2726, 0.5007], ["Zr", 0.6844, 0.9634, 0.8526], ["Al", 0.0624, 0.1111, 0.597], ["O", 0.0933, 0.0087, 0.4773], ["N", 0.6898, 0.0665, 0.4286], ["Al", 0.2261, 0.1313, 0.9373], ["N", 0.7893, 0.3097, 0.3468], ["O", 0.6463, 0.1923, 0.1903]]}, "run_times": ["r²SCAN and HSE06 on the channel's crystal in our DFT code (4 atoms): 11 s on 16 vCPUs (Intel Xeon).", "melt, quench and vibrations of the glass with PET-MAD, 6 runs (122 atoms): 2,554 to 2,665 s each on 4 vCPUs (AMD EPYC).", "r²SCAN relaxation of the glass in our DFT code, 6 runs (122 atoms): 115 to 336 s each on 16 vCPUs (AMD EPYC, Intel Xeon).", "levels of the glass in our DFT code, once with HSE06 and twice with dielectric-dependent PBE0, 6 runs (122 atoms): 195 to 319 s each on 16 vCPUs (AMD EPYC, Intel Xeon).", "melt and quench of the insulator on the channel with PET-MAD, 10 runs (305 atoms): 1,423 to 2,037 s each on 16 vCPUs (AMD EPYC).", "r²SCAN relaxation of the stack in our DFT code, 10 runs (395 atoms): 333 to 900 s each on 16 vCPUs (AMD EPYC, Intel Xeon)."]}